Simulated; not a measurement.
{"formula": "La2Au4ZnBi", "space_group": "P-3m1", "property": "Bader charges", "method": {"name": "r²SCAN, with Bader's analysis of the density", "program": "our DFT code", "known_error": "In our tests on over 100 crystals, our DFT code's and VASP's mean charges of an element differed by 0.01 e in the median, and by about 0.3 e at most, in perchlorates, where our DFT code's match a calculation with all the electrons."}, "notes": ["Sites are numbered by element in the order of the structure's list, and are given only where an element's atoms differ by 0.05 e or more.", "A Bader charge is not an oxidation state: in a salt it's usually smaller, and in an alloy it also counts how the atoms share the space.", "Our own script averages the atoms' charges, and gives any maximum of the density on a bond between two like atoms of a non-metal or metalloid to those atoms.", "Electrons between the atoms, as in an electride, count as an atom's unless the density has a maximum there.", "The values leave out spin–orbit coupling."], "structure": {"cell": {"a": 4.775, "c": 9.738}, "sites": [["La", "2d", "1/3", "2/3", 0.248], ["Au", "2d", "1/3", "2/3", 0.6276], ["Au", "2d", "1/3", "2/3", 0.9319], ["Zn", "1a", 0, 0, 0], ["Bi", "1b", 0, 0, 0.5]], "relaxed_in": "r²SCAN", "starting_structure": "a calculated one from the Open Quantum Materials Database"}, "values": {"mean_charges_e": {"La": 1.67, "Au": -0.89, "Zn": 0.33, "Bi": -0.13}, "charges_of_unlike_sites_e": {"Au1": -0.93, "Au2": -0.85}, "mean_basin_volumes_Å3": {"La": 21.8, "Au": 25.5, "Zn": 17.6, "Bi": 29.1}}, "ground_state": {"method": "r²SCAN", "program": "our DFT code", "energy_above_hull_meV_per_atom": 68, "magnetic_order": "none"}, "run_times": {"this_property": ["Our DFT code, r²SCAN single point with Bader charges (8 atoms, 540 k-points): 22 s on 4 vCPUs (AMD EPYC)."]}}